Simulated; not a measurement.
{"formula": "HfZrTiPd4As4", "space_group": "Pm", "property": "band gap", "method": {"name": "HSE06, without phonons or spin–orbit coupling, but for the values that name the coupling", "program": "dft", "known_error": "In our tests HSE06 closed several narrow gaps, of up to 0.3 eV, and an optical one of 0.75 eV. A zero can also be false where the real crystal has a lower symmetry."}, "caution": "The crystal's structure or ground state is in some doubt; see the notes after the results.", "values": {"band_gap_eV": 0.0, "band_gap_with_spin_orbit_eV": 0.0}, "structure": {"cell": {"a": 6.499, "b": 3.876, "c": 7.664, "beta": 90.69}, "sites": [["Hf", "1a", 0, 0, 0], ["Zr", "1b", 0.0857, 0.5, 0.3809], ["Ti", "1a", 0.5048, 0, 0.8724], ["Pd", "1a", 0.4016, 0, 0.2582], ["Pd", "1a", 0.9081, 0, 0.6312], ["Pd", "1b", 0.1798, 0.5, 0.7526], ["Pd", "1b", 0.6935, 0.5, 0.1263], ["As", "1a", 0.328, 0, 0.576], ["As", "1a", 0.797, 0, 0.3168], ["As", "1b", 0.2947, 0.5, 0.062], ["As", "1b", 0.7613, 0.5, 0.8041]], "relaxed_in": "r²SCAN", "starting_structure": "a calculated one from the Open Quantum Materials Database"}, "ground_state": {"method": "r²SCAN", "program": "dft", "energy_above_hull_meV_per_atom": 7, "band_gap_eV": 0.0, "band_gap_with_spin_orbit_eV": 0.0, "magnetic_order": "none"}, "notes_on_the_results": {"notes": ["The valence and conduction bands overlap, by at least 0.26 eV.", "When HSE06 is made self-consistent with spin–orbit coupling, any gap is still under 0.05 eV.", "The remaining notes are on the crystal's structure and ground state.", "The ground state's bands, in r²SCAN, touch or overlap only slightly, and that functional can close a real gap."]}, "run_times": {"this_property": ["HSE06 single point with band energies (11 atoms, 105 k-points, bands at 15 k-points): 65 s on 16 vCPUs (AMD EPYC).", "HSE06+SOC single point with band energies (11 atoms, 105 k-points, bands at 2 k-points): 4.8 min on 32 vCPUs (AMD EPYC).", "Together these used 2.9 vCPU-hours."]}}